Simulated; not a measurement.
{"formula": "TiVInC", "space_group": "P-3m1", "property": "surface energy and work function", "of": {"face": "(0 0 0 1)", "terminations": ["V, with C at 1.01 Å beneath it as cut", "In, with Ti at 2.43 Å beneath it as cut"]}, "method": {"name": "r²SCAN on a slab", "program": "dft", "known_error": "In our r²SCAN tests on four faces of Fe and Ni, work functions were 0.25 to 1.0 eV too low, and Fe's mean surface energy matched measurement; other magnets' are untested."}, "notes": ["The slab was started in the crystal's magnetic order, and no other was tried at the face.", "The surface stress is rough: in our test on one face of a metal, it went from 0.8 to 1.9 N/m with the mesh and the thickness.", "The cut breaks 36.5 V–In (2.93 Å) bonds per nm², for the two new faces together.", "The slab's two sides differ, so its energy and stress are their means, and any pair of numbers is in the order of the terminations.", "The slab is bare and stoichiometric. A learned potential (PET-OMat) chose its cut and starting positions, from which r²SCAN relaxed it, with its middle held. A reconstruction may have been missed, and no other thickness was tried."], "caution": "The crystal's structure or ground state is in some doubt; see the notes after the results.", "structure": {"cell": {"a": 3.08, "c": 13.773}, "sites": [["Ti", "2d", "1/3", "2/3", 0.0818], ["V", "2d", "1/3", "2/3", 0.4268], ["In", "2d", "1/3", "2/3", 0.742], ["C", "1a", 0, 0, 0], ["C", "1b", 0, 0, 0.5]], "relaxed_in": "r²SCAN", "starting_structure": "a calculated one, made by putting other elements into a structure from the Materials Project or the Crystallography Open Database and relaxing it with the learned potential PET-OMat", "slab": {"atoms": 16, "thickness_A": 27.5, "surface_cell": {"a": 3.08, "b": 3.08, "gamma": 120.0}}}, "values": {"mean_surface_energy_J_per_m2": 1.74, "work_function_eV": [4.71, 4.01], "mean_tensile_surface_stress_averaged_over_directions_N_per_m": 1.3, "outer_atoms_move_out_from_slab_middle_A": [{"V": -0.04}, {"In": 0.03}]}, "ground_state": {"method": "r²SCAN", "program": "dft", "energy_above_hull_meV_per_atom": 5, "magnetic_order": "antiferromagnetic", "kind_of_order_is_decided_in_this_method": false}, "notes_on_the_results": {"notes": ["Another cut of this face gives 1.82 J/m², as the mean of its two sides.", "The remaining notes are on the crystal's structure and ground state.", "The magnetic order is undecided, since the lowest states are too close to rank with confidence. DFT often gives a metal weak moments that the real one lacks, so this one's may not be real."]}, "run_times": {"this_property": ["The learned potential PET-OMat, first guess at the structure, which DFT may not use (16 atoms): 7 s on 4 vCPUs (AMD EPYC).", "The learned potential PET-OMat, screening and relaxations of candidate slabs, 4 runs: from 45 s (at most 96 atoms, 1 face) to 4.2 min (at most 96 atoms, 10 faces) on 16 vCPUs (AMD EPYC), summing to 8.6 min.", "r²SCAN relaxation in a fixed cell, 4 runs (spin-polarised, cell with vacuum): from 48 s (16 atoms, 144 k-points, 4 steps) to 10 min (64 atoms, 24 k-points, 6 steps) on 16 vCPUs (Intel Xeon), summing to 16 min.", "r²SCAN single point, 7 runs (spin-polarised): from 36 s (16 atoms, 972 k-points) to 4.9 min (64 atoms, 36 k-points, cell with vacuum) on 16 vCPUs (Intel Xeon), summing to 18 min.", "Together these used 11 vCPU-hours.", "These runs were for 4 cuts of its faces together."]}}